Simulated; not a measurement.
{"formula": "Cs3NbF6", "space_group": "P-1", "property": "magnetic ground state among collinear orders", "method": {"name": "r²SCAN", "program": "dft", "known_error": "On insulators without a U in our tests, it told rightly whether a magnet has a net moment or is an antiferromagnet in 124 of 135, missed measured ordered moments by 0.4 μB on average, and gave an order to 9 of 22 that really have none. Its competing phases and elements may have used any of our builds. Put on one zero, their energies agreed within 0.13 meV per atom in nine of ten, but about one magnetic run in fifty ended in another state."}, "notes": ["The moments are spins alone, and a site's is that within a sphere whose radius is about 0.4 of its atom's shortest bond. That holds only a third to three quarters of a 4d or 5d ion's spin.", "A label such as F3 counts that element's sites, in the structure's order."], "caution": "Some of these results are doubtful; see the notes after them.", "structure": {"cell": {"a": 6.54, "b": 6.889, "c": 6.923, "alpha": 62.27, "beta": 61.72, "gamma": 58.48}, "sites": [["Cs", "1a", 0, 0, 0], ["Cs", "2i", 0.2335, 0.2613, 0.2666], ["Nb", "1h", 0.5, 0.5, 0.5], ["F", "2i", 0.2359, 0.7953, 0.3479], ["F", "2i", 0.3223, 0.6125, 0.7898], ["F", "2i", 0.305, 0.2674, 0.6618]], "relaxed_in": "r²SCAN", "starting_structure": "a calculated one from the Open Quantum Materials Database"}, "values": {"magnetic_order": "ferromagnetic", "kind_of_order_is_decided_in_this_method": false, "net_moment_μB_per_formula_unit": 2.0, "magnetisation_T": 0.1, "site_moments_μB": {"Nb": 0.99, "F3": 0.03}, "list_of_orders": [{"order": "spins opposed in all of the Nb–Nb pairs at 6.54 Å, none at 6.57 Å, half at 6.92 Å and all at 7.14 Å", "energy_meV_per_magnetic_atom": -0.1}, {"order": "spins opposed in none of the Nb–Nb pairs at 6.54 Å, all at 6.57 Å, none at 6.92 Å and all at 7.14 Å", "energy_meV_per_magnetic_atom": -0.1}, {"order": "spins opposed in none of the Nb–Nb pairs at 6.54 Å, all at 6.57 Å, all at 6.92 Å and none at 7.14 Å", "energy_meV_per_magnetic_atom": -0.1}, {"order": "spins opposed in all of the Nb–Nb pairs at 6.54 Å, none at 6.57 Å, half at 6.92 Å and none at 7.14 Å", "energy_meV_per_magnetic_atom": 0.0}, {"order": "parallel spins", "energy_meV_per_magnetic_atom": 0}]}, "ground_state": {"method": "r²SCAN", "program": "dft", "energy_above_hull_meV_per_atom": 40}, "notes_on_the_results": {"notes": ["By their coarse meshes of k-points, the list's energies can be several meV off.", "The lowest orders that were compared lie within 1 meV per magnetic atom of each other, so in this method the crystal would order only below about 10 K, if at all, unless other pairs of spins couple more strongly.", "The magnetic order is undecided, since the lowest states are too close to rank with confidence. One of them has opposed spins and no net moment, and the values are for another.", "No state is clearly lower than this one, of those found from nine collinear starts. The list's distances and energies, per Nb, are from rougher runs with fewer k-points, on the structure relaxed from parallel spins. With the full k-points, and relaxed only where that promised a gain, the best other state lies 0.1 meV per Nb lower. That is so slight that parallel spins are shown by convention. The list leaves out further states, from 0.0 up.", "Without a U, the gap in r²SCAN of a compound with moments on an open d shell can be several times too narrow."]}}